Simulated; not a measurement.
{"formula": "NaVSe2", "space_group": "R-3m", "property": "lattice thermal conductivity", "of": {"temperature_K": 300}, "method": {"name": "the phonons' Boltzmann equation with three-phonon, four-phonon and isotope scattering but none by electrons or spins, and wave-like tunnelling between branches, on forces from r²SCAN", "program": "The DFT code, phono3py 4.13 and FourPhonon 1.3, with our own scripts for the force constants", "known_error": "Our test against measurement left out runs that failed such a check."}, "notes": ["The crystal is taken as perfectly ordered, and any mixing of its elements on one kind of site, as in a solid solution, would usually lower the conductivity, and greatly if their masses differ widely.", "The supercells' electrons are smeared by 0.2 eV, which weakens any anomaly that comes from the Fermi surface.", "Wavevectors q are in the reciprocal axes of the conventional cell.", "The remaining notes are on the crystal's structure and ground state.", "Without a U, r²SCAN can turn an insulating sulfide or selenide with moments into a metal, as r²SCAN did GaV₄S₈ in our tests, though most such metals had no gap in HSE06 either.", "r²SCAN can give a metal moments that are too large, or that the real one lacks, and can choose the wrong order."], "caution": "Some of these results are doubtful; see the notes after them.", "structure": {"cell": {"a": 3.754, "c": 20.597}, "sites": [["Na", "3a", 0, 0, 0], ["V", "3b", 0, 0, 0.5], ["Se", "6c", 0, 0, 0.2361]], "relaxed_in": "r²SCAN", "starting_structure": "a calculated one from the Materials Project"}, "values": {"conductivity_W_per_m_K": null}, "ground_state": {"method": "r²SCAN", "program": "dft", "energy_above_hull_meV_per_atom": 0, "magnetic_order": "ferromagnetic", "kind_of_order_is_decided_in_this_method": false}, "notes_on_the_results": {"notes": ["The conductivity isn't settled, since the fitted force constants miss the cubic forces by 35.3%, where the limit is 25%. That is a failure of the fit, which in a magnet or a metal can come of the electrons changing their state as the atoms move.", "Its phonons' widths are on average 29.9% of their frequencies, counting none as over 100%, where we trust this perturbation theory only up to 8%. The solution itself came to 0.62 W/(m K), as a mean over directions. That and the figures below may be far off, and count as no values. In our tests, crystals that were too anharmonic mostly came out at 0.4 to 0.9 times their measured conductivities, but CuI at 4 times. The force constants were fitted to the forces in 78 randomly displaced supercells, without the long-range forces of Born charges, which need a gap.", "By direction, the solution came to 0.62 W/(m K) in the plane of a and b, and 0.62 along c.", "The forces are those of the ferromagnetic state that was calculated, at 0 K. Its spins then have less symmetry than the crystal, so the fit averages the force constants over their domains, and misses the harmonic forces by 10.1%. Heat that the spins carry is left out, and so is their scattering of phonons. That scattering would lower the lattice's part, above all where the spins are disordered. In r²SCAN the crystal has no gap, or one of under 0.1 eV. Heat that electrons carry, which is most of a good metal's, is left out, and so is their scattering of phonons. In our test, InAs, InSb and black phosphorus, whose calculated gaps are under 0.1 eV, came within 13% of their measured conductivities. Cu, TiC and θ-TaN came within 15% of the lattice's part in published calculations that have that scattering, but W was 4 times as high. Al was about 2 to 3.5 times as high as published even without it. TiN, HfN, TaC and NbC, which were checked for their high values, were 4 to 9 times as high as published lattice parts.", "The heat capacity is 1.89 MJ/(m³ K). In displacements as large as classical thermal motion's, the cubic forces are 29% of the harmonic ones. The strongest bonds set that figure, which says little of a loosely held atom. Over all the modes, most of which carry little heat, the phonons' widths are on average 29.9% of their frequencies. Four-phonon collisions make 11% of the scattering of those that carry the heat.", "Half of the heat is carried by phonons below 77 cm⁻¹, and nine tenths below 175, in a spectrum that reaches 271. Half is carried by free paths of over 0.63 nm, in modes that hold 5.5% of the heat capacity. Half is carried by phonons that are faster than 1.8 km/s, and half by those that live longer than 0.37 ps. These medians follow whichever modes still carry the heat, so more scattering can raise them.", "By frequency, in steps of 25 cm⁻¹ from zero, the shares of the heat are 18, 16, 15, 4, 9, 18, 9, 4 and 3%, with 3% above 225. By branch, counted from the lowest at each wavevector, the first 6 carry 6, 19, 29, 9, 9 and 8%, and the other 6 together 19%.", "These are the 8 modes with the largest shares of the heat on this mesh of 3,969 wavevectors, each with its number of equivalent wavevectors, its frequency, speed and lifetime, and their joint share: branch 3 at q = (0, 0, 1/3), ×2, 22 cm⁻¹, 4.0 km/s, 19 ps, 5.8%; branch 2 at q = (1/21, 0, 0), ×6, 13 cm⁻¹, 2.7 km/s, 13 ps, 4.1%; branch 3 at q = (0, 1/21, 1/3), ×6, 29 cm⁻¹, 3.8 km/s, 5.4 ps, 3.4%; branch 3 at q = (1/21, 0, 1/3), ×6, 30 cm⁻¹, 3.8 km/s, 2.2 ps, 1.3%; branch 3 at q = (1/21, 0, 0), ×6, 19 cm⁻¹, 3.9 km/s, 1.9 ps, 1.3%; branch 2 at q = (0, 0, 1/3), ×2, 13 cm⁻¹, 2.2 km/s, 11 ps, 1.0%; branch 1 at q = (0, 0, 1/3), ×2, 13 cm⁻¹, 2.2 km/s, 11 ps, 1.0%; branch 2 at q = (2/21, 0, 0), ×6, 25 cm⁻¹, 2.5 km/s, 3.8 ps, 0.8%. The modes nearest Γ also stand for the longer waves that the mesh misses, so their shares, and those of the lowest frequencies, depend on the mesh.", "It would be 7% higher without four-phonon scattering, the same with one isotope of each element, and 2% lower by relaxation times, which treat every collision as resisting the flow. Tunnelling between modes gives 53% of it, or 0.32 W/(m K), which is left out of the shares of the heat above. Our own correction for the longest sound waves, which phono3py's mesh samples poorly, gives 4% of the conductivity. In grains of 100 nm, whose walls scatter every phonon, it is 0.60 W/(m K), or 97% as much. That includes 0.32 W/(m K) of tunnelling, which was calculated again with the walls' scattering added to the modes' widths. Of the heat in those grains, tunnelling aside, half is carried below 95 cm⁻¹ and nine tenths below 178, and the lowest three branches carry 51%. With tunnelling, the conductivity within such a grain is 0.61 W/(m K) along a, 0.61 along b and 0.58 along c. Tunnelling isn't calculated again for the mean values without four-phonon scattering and with one isotope of each element, but is held at 0.32 W/(m K).", "By the fitted force constants, the lowest optical mode at Γ is 130 cm⁻¹, moving the atoms mostly perpendicular to c, with 86% of its kinetic energy on Na and 12% on V; and the lowest mode of the waves that double the cell, at q = (0, 0, 3/2), is 29 cm⁻¹, moving the atoms mostly perpendicular to c, with 69% of its kinetic energy on Se and 31% on V. Under 40 cm⁻¹ the fit can be off by tens of cm⁻¹, and can hide a weak instability. A mode can be low because its atoms are heavy, so these shares needn't show which atom is held most loosely.", "At 300 K its phonons are strongly damped. Heat then also shifts their frequencies, which is left out, and can change the value by a third or more.", "A separate calculation of its harmonic spectrum, by frozen waves, found no imaginary mode at its own wavevectors.", "The remaining notes are on the crystal's structure and ground state.", "The magnetic order is undecided, since an order that lay near or below parallel spins in rougher runs has no final run on this structure.", "A distortion to a lower symmetry strains the crystal by up to 1.4%, which is averaged out in the structure that is given."]}, "run_times": {"this_property": ["Drawing of randomly displaced supercells: 1 s on 4 vCPUs (AMD EPYC).", "r²SCAN single point, 82 runs (spin-polarised): from 57 s (24 atoms, 36 k-points) to 10 min (40 atoms, 42 k-points) on 16 vCPUs, summing to 4.1 h.", "phono3py and FourPhonon, phonon Boltzmann transport with three-phonon scattering and randomly sampled four-phonon processes, after a fit of force constants to given forces (4 atoms, 3,969 three-phonon q-points): 3.3 min on 16 vCPUs (AMD EPYC).", "Together these used 67 vCPU-hours."]}}